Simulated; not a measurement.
{"formula": "Cs3Be2PaO6", "space_group": "P-3m1", "property": "band gap under pressure", "method": {"name": "r²SCAN, from cells of slightly less and more volume with the shape and atoms relaxed, at 0 K", "program": "dft", "known_error": "In our tests of r²SCAN on nine mostly stiff crystals without moments, the gap's dE/d ln V was on average 1.0 eV from the measured one and its dE/dP 7 meV per GPa, though a soft crystal's error per GPa can be many times that."}, "notes": ["The slopes leave out spin–orbit coupling, which can change them.", "The remaining notes are on the crystal's structure and ground state.", "Few compounds of Pa have been made, so a missing competing phase is likelier than usual.", "Where empty 5f levels set the gap, that in r²SCAN can be far narrower than a hybrid functional's, and we haven't tested it against measurement."], "caution": "Some of these results are doubtful; see the notes after them.", "values": {"gap_slope_with_pressure_meV_per_GPa": null, "gap_slope_with_log_volume_eV": null, "least_direct_gap_slope_with_log_volume_eV": null, "hydrostatic_bulk_modulus_GPa": 44.1}, "structure": {"cell": {"a": 5.804, "c": 7.653}, "sites": [["Cs", "1a", 0, 0, 0], ["Cs", "2d", "1/3", "2/3", 0.2312], ["Be", "2d", "1/3", "2/3", 0.6657], ["Pa", "1b", 0, 0, 0.5], ["O", "6i", 0.1779, 0.8221, 0.6674]], "relaxed_in": "r²SCAN", "starting_structure": "a calculated one from the Alexandria database"}, "ground_state": {"method": "r²SCAN", "program": "dft", "energy_above_hull_meV_per_atom": 14, "band_gap_eV": 3.27, "band_gap_with_spin_orbit_eV": 3.27, "magnetic_order": "none"}, "notes_on_the_results": {"notes": ["With 2% less and more volume (steps of 0.02 in ln V), and the shape and atoms relaxed, the pressure changes by +0.95 and −0.82 GPa, which is a bulk modulus of 44.1 GPa. Each 1% of volume changes a by 0.16% and c by 0.68%.", "The r²SCAN gap changes by +74 meV when squeezed and by −84 meV when stretched. Those make no single slope. The squeezed side alone gives a dE/d ln V of −3.68 eV and the stretched side −4.20, and neither counts as a result.", "The least direct gap changes by +74 meV when squeezed and by −84 meV when stretched. Those make no single slope. The squeezed side alone gives a dE/d ln V of −3.72 eV and the stretched side −4.22, and neither counts as a result."]}, "run_times": {"this_property": ["r²SCAN relaxation in a fixed cell, 5 runs (12 atoms, 240 k-points): from 7 s (2 steps) to 20 s (5 steps) on 16 vCPUs (Intel Xeon), summing to 59 s.", "r²SCAN single point with band energies, 3 runs (12 atoms, 48 k-points, bands at 36 k-points): 8 to 10 s each on 4 vCPUs (Intel Xeon), summing to 26 s.", "Together these used 17 vCPU-minutes."]}}